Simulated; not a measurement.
{"formula": "Y3Co2Cu", "space_group": "P4/mmm", "property": "Bader charges", "method": {"name": "r²SCAN, with Bader's analysis of the density", "program": "our DFT code", "known_error": "In our tests on over 100 crystals, our DFT code's and VASP's mean charges of an element differed by 0.01 e in the median, and by about 0.3 e at most, in perchlorates, where our DFT code's match a calculation with all the electrons."}, "notes": ["A Bader charge is not an oxidation state: in a salt it's usually smaller, and in an alloy it also counts how the atoms share the space.", "Our own script averages the atoms' charges, and gives any maximum of the density on a bond between two like atoms of a non-metal or metalloid to those atoms.", "Electrons between the atoms, as in an electride, count as an atom's unless the density has a maximum there.", "The remaining notes are on the crystal's structure and ground state.", "r²SCAN puts the magnetic metals Cr, Fe and Co too low in energy beside many of their compounds, so one that has been made can seem unstable, most of all where that element is among its competing phases.", "r²SCAN can give a metal moments that are too large, or that the real one lacks, and can choose the wrong order."], "values": {"mean_charges_e": {"Y": 1.44, "Co": -1.49, "Cu": -1.34}, "mean_basin_volumes_Å3": {"Y": 16.2, "Co": 23.6, "Cu": 24.2}}, "structure": {"cell": {"a": 3.405, "c": 10.334}, "sites": [["Y", "1a", 0, 0, 0], ["Y", "2g", 0, 0, 0.3249], ["Co", "2h", 0.5, 0.5, 0.1676], ["Cu", "1d", 0.5, 0.5, 0.5]], "relaxed_in": "r²SCAN", "starting_structure": "a calculated one from the Alexandria database"}, "ground_state": {"method": "r²SCAN", "program": "our DFT code", "energy_above_hull_meV_per_atom": 16, "magnetic_order": "antiferromagnetic"}, "run_times": {"this_property": ["Our DFT code, r²SCAN single point with Bader charges (12 atoms, 400 k-points, spin-polarised): 47 s on 16 vCPUs (AMD EPYC)."]}}